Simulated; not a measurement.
{"formula": "CuSCN", "space_group": "Pbca", "property": "the gap and the moments in HISS, a hybrid with two range separations", "method": {"name": "a middle-range hybrid, starting from the crystal as relaxed in r²SCAN", "program": "dft", "run_in": "HISS", "in_general": "HISS has exact exchange only at middle range (Lucero et al., 2012). Spin–orbit coupling and zero-point motion are left out. Allowing for those, in our tests it usually beat HSE06 in main-group semiconductors above 1.5 eV (tetrahedral ones mostly within 0.3), copper and silver halides, and wide-gap ionic crystals, though there it stays too narrow. Narrower gaps were too wide, and transition-metal oxides' by up to 3 eV. The DFT code gives the levels and the moments, and our own scripts find the band edges among them.", "caveats": ["The authors of HISS fitted its three parameters partly to the band gaps of a small set of solids, and this crystal may have been among them."]}, "notes": ["The DFT code calculated the crystal as relaxed in r²SCAN, with no atom moved, in HISS, which has exact exchange only at middle range, on PBE: at most 36%, where two electrons are 0.8 Å apart, and none where they meet or are far apart."], "structure": {"cell": {"a": 6.581, "b": 10.969, "c": 7.146}, "sites": [["Cu", "8c", 0.1411, 0.1858, 0.1534], ["C", "8c", 0.1379, 0.5755, 0.7956], ["N", "8c", 0.1186, 0.0221, 0.2336], ["S", "8c", 0.1698, 0.7149, 0.8814]], "relaxed_in": "r²SCAN", "starting_structure": "a calculated one from the Materials Project"}, "values": {"band_gap_by_HISS_in_eV": 4.19, "excess_of_the_least_direct_gap_over_the_band_gap_by_HISS_in_eV": 0.08}, "notes_on_the_results": {"notes": ["Band gap (HISS): 4.19 eV, indirect, from Γ to a point near k = (0, 0.5, 0.41). The least direct gap is 4.27 eV, at Γ. r²SCAN's own gap is 2.59 eV, and its least direct gap is 2.69 eV. Here k is in the reciprocal axes of the conventional cell."]}, "run_times": {"this_calculation": ["HISS single point with band energies (32 atoms, 24 k-points, bands at 5 k-points): 2.5 min on 32 vCPUs (AMD EPYC)."]}}